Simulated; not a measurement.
{"formula": "LiTl2VBr6", "space_group": "P-1", "property": "orbital make-up of the electronic states", "method": {"name": "r²SCAN+U+rVV10 (U = 1 eV on V), with Löwdin's projections of the states", "program": "our DFT code", "known_error": "In our tests on eleven compounds of Cr to Ni, VASP's U, which acts on other orbitals than our DFT code's, gave the d states 1 to 9 points more of the valence edge, in one made the lowest empty state another band's, and moved the d states' centre up by up to 0.4 eV and the anion's p down by up to 0.6 in the five where those were compared, while another choice of orbitals often changes a share by 10 to 60% of itself."}, "notes": ["Our DFT code projects the states on free atoms' orbitals, made orthogonal by Löwdin's method, and our own script averages over energy, so counts and shares are approximate.", "A shell's centre is the mean energy of the middle 80% of its filled states, over all its element's atoms, and its marks are the means around their 10% and 90% points. Its count includes its share of the bonds, so a formally empty shell has one too.", "Energies are from the valence-band top, and states are counted down to −17 eV. A shell may have gaps between its marks, so its centre is a mean and needn't be a level. Weight in a distant band can pull a mark far out, and the centre too.", "The U lowers the filled states of the shell that it acts on and raises the empty ones, so these figures depend on its size.", "The shares of the highest filled and the lowest empty state are means over any states that are degenerate with them. Those within 0.3 eV can differ, since a flatter band nearby can outweigh that state.", "The rest of the states lies in shells that aren't named, such as most elements' outer s, or in no orbital, as between the atoms. Most metals' empty p shells aren't projected on, so their neighbours' counts and shares take in part of that weight.", "These states are calculated without spin–orbit coupling, which would split Br 4p and Tl 6p.", "The remaining notes are on the crystal's structure and ground state.", "In our tests on five chlorides and bromides, the gap in r²SCAN with a U was up to 1.5 eV too narrow.", "r²SCAN+U+rVV10 can choose the wrong magnetic order, or give one to a crystal that really has none.", "With a U, an order of the d orbitals can distort a crystal far more than it really does."], "caution": "The crystal's structure or ground state is in some doubt; see the notes after the results.", "structure": {"cell": {"a": 6.413, "b": 7.127, "c": 7.165, "alpha": 60.97, "beta": 82.07, "gamma": 81.57}, "sites": [["Li", "1a", 0, 0, 0], ["Tl", "2i", 0.2746, 0.6754, 0.6585], ["V", "1d", 0.5, 0, 0], ["Br", "2i", 0.2064, 0.1666, 0.1665], ["Br", "2i", 0.2924, 0.1611, 0.667], ["Br", "2i", 0.3003, 0.6671, 0.1539]], "relaxed_in": "r²SCAN+U+rVV10 (U = 1 eV on V)", "starting_structure": "a calculated one, made by putting other elements into a structure from the Materials Project or the Crystallography Open Database and relaxing it with the learned potential PET-OMat"}, "values": {"filled_shells": {"Tl 6s": {"electrons_per_atom": 2.0, "centre_eV": -3.6, "lower_mark_eV": -4.7, "upper_mark_eV": -0.9}, "Tl 6p": {"electrons_per_atom": 0.8, "centre_eV": null, "lower_mark_eV": null, "upper_mark_eV": -0.9}, "V 3d": {"electrons_per_atom": 3.5, "centre_eV": -1.63, "lower_mark_eV": -3.8, "upper_mark_eV": -0.1}, "Br 4p": {"electrons_per_atom": 5.4, "centre_eV": -1.84, "lower_mark_eV": -3.6, "upper_mark_eV": -0.6}}, "shares_within_0.3_eV_of_the_valence_band_top_percent": {"V 3d": 55, "Br 4p": 40, "Tl 6s": 2, "Tl 6p": 2, "the rest": 1}, "shares_within_0.3_eV_of_the_conduction_band_bottom_percent": {"V 3d": 85, "Br 4p": 12, "Tl 6p": 2, "the rest": 1}, "shares_of_the_highest_filled_state_percent": {"V 3d": 49, "Br 4p": 43, "Tl 6s": 6, "Tl 6p": 1, "the rest": 1}, "shares_of_the_lowest_empty_state_percent": {"V 3d": 86, "Br 4p": 9, "Tl 6p": 3, "the rest": 1}}, "ground_state": {"method": "r²SCAN+U+rVV10", "program": "our DFT code", "energy_above_hull_meV_per_atom": 0, "magnetic_order": "antiferromagnetic"}, "notes_on_the_results": {"notes": ["Part of Tl 6p lies far down, among the s bands, which pull its lower mark down to −14.2 eV, and can pull its centre too, which comes out at −4.44 eV, so neither is given as a value.", "The remaining notes are on the crystal's structure and ground state.", "The crystal's relaxation began in space group P-3m1 with 10 atoms in the primitive cell, and didn't keep that symmetry.", "The electrons with a U may settle in several states, and this is the lowest that a search found in this cell."]}, "run_times": {"this_property": ["Our DFT code, r²SCAN+U+rVV10 single point with density of states (20 atoms, 36 k-points, 378-point k-mesh for the density of states, spin-polarised): 9.1 min on 16 vCPUs (Intel Xeon)."]}}